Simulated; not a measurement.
{"formula": "Ag5AuSn", "space_group": "C2/c", "property": "orbital make-up of the electronic states", "method": {"name": "r²SCAN, with Löwdin's projections of the states", "program": "our DFT code", "known_error": "In our tests on 61 crystals, our DFT code and VASP agreed within 0.05 eV on a centre and 1 point on a share nine times in ten, but another choice of orbitals often changes a share by 10 to 60% of itself, and typically moves a centre by 0.1 eV, or by 0.3 for an early metal's d and 0.7 for a metal's p."}, "notes": ["Our DFT code projects the states on free atoms' orbitals, made orthogonal by Löwdin's method, and our own script averages over energy, so counts and shares are approximate.", "A shell's centre is the mean energy of the middle 80% of its filled states, over all its element's atoms, and its marks are the means around their 10% and 90% points. Its count includes its share of the bonds, so a formally empty shell has one too.", "Energies are from the Fermi level, and states are counted down to −12 eV, or −17 for Sn 5s and Sn 5p. A shell may have gaps between its marks, so its centre is a mean and needn't be a level. Weight in a distant band can pull a mark far out, and the centre too.", "Densities of states are of both spins, and are converged to about 5%, except beside narrow peaks and in dips. Those at the Fermi level are averaged over about 0.1 eV, so beside a steep edge they take in its tail.", "These states are calculated without spin–orbit coupling, which would split Au 5d and Sn 5p."], "caution": "Some of these results are doubtful; see the notes after them.", "structure": {"cell": {"a": 6.675, "b": 7.847, "c": 10.509, "beta": 107.48}, "sites": [["Ag", "4e", 0, 0.6472, 0.25], ["Ag", "8f", 0.1006, 0.0359, 0.644], ["Ag", "8f", 0.1773, 0.3988, 0.5453], ["Au", "4c", 0.25, 0.25, 0], ["Sn", "4e", 0, 0.285, 0.25]], "relaxed_in": "r²SCAN", "starting_structure": "a calculated one from the Alexandria database"}, "values": {"filled_shells": {"Ag 4d": {"electrons_per_atom": 9.9, "centre_eV": -4.89, "lower_mark_eV": -6.2, "upper_mark_eV": -3.5}, "Au 5d": {"electrons_per_atom": 9.8, "centre_eV": -4.15, "lower_mark_eV": -6.0, "upper_mark_eV": -2.9}, "Sn 5s": {"electrons_per_atom": 1.7, "centre_eV": -7.34, "lower_mark_eV": -9.2, "upper_mark_eV": -1.8}, "Sn 5p": {"electrons_per_atom": 3.1, "centre_eV": -3.26, "lower_mark_eV": -6.3, "upper_mark_eV": -0.5}}, "states_at_the_fermi_level_per_eV_per_atom": 0.29, "mean_states_per_eV_per_atom_in_ranges_from_the_fermi_level": {"−1.5 to 0 eV": 0.29, "−0.3 to 0 eV": 0.27, "0 to 0.3 eV": 0.3, "0 to 1.5 eV": 0.29}, "shares_at_the_fermi_level_percent": {"Sn 5p": 30, "Ag 4d": 12, "Sn 5s": 5, "Au 5d": 3, "the rest": 51}, "states_at_the_fermi_level_per_eV_per_atom_of_its_element": {"Ag 4d": 0.046, "Au 5d": 0.059, "Sn 5s": 0.097, "Sn 5p": 0.59}}, "ground_state": {"method": "r²SCAN", "program": "our DFT code", "energy_above_hull_meV_per_atom": 87, "magnetic_order": "none"}, "notes_on_the_results": {"notes": ["Within 1.5 eV of the Fermi level the density of states, per eV and atom and averaged over about 0.1 eV, is highest (0.33) at −0.95 eV. Within 1.5 eV of the Fermi level it is lowest (0.26) at +0.50 eV.", "The rest of the states lies in shells that aren't named, such as most elements' outer s, or in no orbital, as between the atoms. At the Fermi level it is so large that the named shells are a poor description. Most metals' empty p shells aren't projected on, so their neighbours' counts and shares take in part of that weight."]}, "run_times": {"this_property": ["Our DFT code, r²SCAN single point with density of states (14 atoms, 196 k-points, 1,183-point k-mesh for the density of states): 1.7 min on 16 vCPUs (Intel Xeon)."]}}